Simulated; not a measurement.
{"formula": "Li3N", "space_group": "P6/mmm", "property": "how the gap and the moments change with volume and pressure", "method": {"name": "a calculation under pressure, starting from the crystal as relaxed in BEEF-vdW", "program": "VASP 6.6.1", "run_in": "BEEF-vdW", "as_run": ["VASP calculated the response to pressure, in BEEF-vdW."], "in_general": "The crystal is held at 2% less and more volume, or 1% if its gap is narrow, with its shape and atoms relaxed, in the ground state's own method and magnetic order. The gap is that method's own, and not a hybrid's. No slope counts where the two sides differ widely, as when another band edge or spin state takes over. Our DFT code or VASP gives each cell's forces, stress, moments and levels. Our DFT code relaxes the atoms, and our own scripts do so for VASP, whose stress they correct for its cutoff. They also choose the cells and take differences."}, "values": {"gap's_slope_with_the_logarithm_of_the_volume_in_eV": -2.56, "gap's_slope_with_pressure_in_meV_per_GPa": 46.9, "least_direct_gap's_slope_with_the_logarithm_of_the_volume_in_eV": -2.77, "growth_of_the_moments_for_1%_more_volume_in_%": null, "bulk_modulus_under_hydrostatic_pressure_in_GPa": 55}, "structure": {"cell": {"a": 3.65, "c": 3.882}, "sites": [["Li", "1a", 0, 0, 0], ["Li", "2d", "1/3", "2/3", 0.5], ["N", "1b", 0, 0, 0.5]], "relaxed_in": "BEEF-vdW", "starting_structure": "a measured one from the Crystallography Open Database"}, "notes_on_the_results": {"notes": ["VASP calculated the response to pressure, in BEEF-vdW.", "Under pressure: with 2% less and more volume (steps of 0.02 in ln V), and the shape and atoms relaxed, the pressure changes by +1.14 and −1.05 GPa, which is a bulk modulus of 54.6 GPa. Each 1% of volume changes a by 0.33% and c by 0.33%.", "The BEEF-vdW gap changes by +51 meV when squeezed and by −51 meV when stretched, so dE/d ln V is −2.56 eV and dE/dP is 46.9 meV per GPa.", "The least direct gap changes by +56 meV when squeezed and by −55 meV when stretched, so its dE/d ln V is −2.77 eV and its dE/dP is 50.8 meV per GPa."]}, "run_times": {"this_calculation": ["The learned potential PET-OMat, finite-difference Hessian to precondition DFT's relaxation, 5 runs (4 atoms): 1 s each on 4 vCPUs (Intel Xeon), summing to 5 s.", "VASP, BEEF-vdW relaxation in a fixed cell, 5 runs (4 atoms, 10×10×10 k-mesh, 1 step): 13 to 19 s each on 16 vCPUs, summing to 82 s.", "VASP, BEEF-vdW single point with band energies, 3 runs (4 atoms, bands at 58 k-points): from 12 s (6×6×6 k-mesh) to 18 s (294 k-points) on 16 vCPUs, summing to 43 s.", "Together these used 34 vCPU-minutes."]}}